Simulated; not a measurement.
{"formula": "NbNi5Pt2", "space_group": "Pbam", "property": "magnetocrystalline anisotropy and orbital moments", "method": {"name": "r²SCAN with spin–orbit coupling, in the projected form, by second variation, summed by tetrahedra, without the spins' canting", "program": "dft", "known_error": "On 20 ferromagnetic metals in our tests, given their measured structures and orders, it had the measured easy direction for 16 and the anisotropy constant within a factor of two for 10, but another order can reverse its sign. r²SCAN has no unique form for spins that can tilt. On 60 random magnets with small cells, in the DFT code but with smearing, older PAW data and coarser k-meshes, the spin–orbit part in its multicollinear form, which we trust less, differed from the projected form's by a median of 21%, and had the other sign for 6."}, "notes": ["The anisotropy is for 0 K, and includes the dipolar energy. We haven't tested the orbital moments against measurements.", "An element's sites are numbered as they come in the structure.", "The remaining notes are on the crystal's structure and ground state.", "r²SCAN can give a metal moments that are too large, or that the real one lacks, and can choose the wrong order."], "caution": "Some of these results are doubtful; see the notes after them.", "values": {"anisotropy_constant_MJ_per_m3": 0.061, "anisotropy_energy_meV_per_magnetic_atom": 0.013, "easy_axis": "b", "hard_axis": "c", "direction_is_clear_of_the_k_point_error": false, "spin_magnetisation_T": 0.26, "orbital_moments_μB": {"spins along b": {"Nb": -0.007, "Ni1": 0.013, "Ni2": 0.044, "Ni3": 0.012, "Pt": 0.034}, "spins along a": {"Nb": 0.002, "Ni1": 0.016, "Ni2": 0.038, "Ni3": 0.014, "Pt": 0.029}}}, "structure": {"cell": {"a": 5.218, "b": 10.413, "c": 3.71}, "sites": [["Nb", "2a", 0, 0, 0], ["Ni", "2c", 0, 0.5, 0], ["Ni", "4g", 0.0144, 0.2495, 0], ["Ni", "4h", 0.247, 0.8741, 0.5], ["Pt", "4h", 0.2369, 0.6286, 0.5]], "relaxed_in": "r²SCAN", "starting_structure": "a calculated one from the Alexandria database"}, "ground_state": {"method": "r²SCAN", "program": "dft", "energy_above_hull_meV_per_atom": 71, "magnetic_order": "ferromagnetic"}, "notes_on_the_results": {"notes": ["Spin–orbit coupling is added to the collinear state by second variation. In r²SCAN the spin moments within atomic spheres are Nb −0.09, Ni1 0.36, Ni2 0.68, Ni3 0.30, Pt 0.12 μB. The magnetic atoms are taken to be those of Ni1 and Ni2.", "The easiest direction comes out as b. Spins along a cost 0.0128 meV per magnetic atom more, and along c, the hardest, 0.2844. The barrier between the first two is K = 0.061 MJ/m³, to within about 0.097 from the k-points and how they are summed. K is too near its error, so which direction is easier isn't settled.", "In meV per magnetic atom, the energy along a less that along b is made of +0.055 from spin–orbit coupling in second variation with smearing, −0.041 from removing the smearing and −0.001 from the dipolar fields between the atoms (without a sample's shape). Half the change in each element's spin–orbit energy is Nb −0.018, Ni −0.050, Pt +0.083. That splits what two elements cause together equally between them, and would add up to the first part if second order were exact. Here the shares add up to +0.015, which is far from it, so they are at best a rough guide to which element causes the anisotropy.", "Orbital moments are means over a site's atoms, projected on orthogonalised (Löwdin) atomic orbitals, in second variation, and positive where parallel to the atom's spin.", "The anisotropy field 2|K|/M would be 0.59 T and the hardness 1.07, but no field, magnetic hardness or energy product is given as a value, since K's sign isn't settled.", "The elements' parts nearly cancel, so second variation may be far off a self-consistent result.", "The dipolar part is summed over the spin density of the run without spin–orbit coupling. It leaves out each atom's field on itself, taking an atom to be all the points that lie nearest to it.", "In its projected form, r²SCAN sees the spin density only along the direction that is being tested, so a tilt of the spins away from that direction has no exchange field. Symmetry lets the spins cant when they lie along some of these directions. The projected form leaves out the energy of that canting, which can exceed the whole anisotropy, and reverse its sign.", "The finest k-mesh has 5,832 points. The directions' energies are summed on it by tetrahedra, which have no smearing but converge more slowly with the k-mesh. The density, the spin and orbital moments and the elements' shares have a Gaussian smearing of 0.1 eV. The PAW data and the cutoff, of 627 eV, are the defaults of the DFT code."]}, "run_times": {"this_property": ["r²SCAN single point (16 atoms, 216 k-points, spin-polarised): 50 s on 8 vCPUs (Intel Xeon).", "NumPy and SciPy, dipolar sum over the spin density: 7 s on 8 vCPUs (Intel Xeon).", "r²SCAN single point with force-theorem magnetic anisotropy, continued from the converged state, 2 runs (16 atoms, 216 k-points, spin-polarised): 8.7 min (1,728-point k-mesh for the non-self-consistent bands) and 18 min (5,832-point k-mesh for the non-self-consistent bands) on 8 vCPUs (Intel Xeon).", "Together these used 3.7 vCPU-hours."]}}